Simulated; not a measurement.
{"formula": "WMoSi4", "space_group": "C2/m", "property": "relaxed structure and formation energy", "method": {"name": "r²SCAN", "program": "our DFT code", "known_error": "On alloys and other crystals with few anions or none in our tests, it missed measured formation enthalpies by 0.05 eV per atom and volumes by 1.5% on average. Its competing phases and elements may have used any of our builds. Put on one zero, their energies agreed within 0.13 meV per atom in nine of ten, but about one magnetic run in fifty ended in another state."}, "notes": ["A learned potential took the relaxation's first steps, and DFT finished it. No distortion of lower symmetry was looked for, except any that an order of spins or orbitals brings, so the crystal may be unstable against one.", "The values with spin–orbit coupling rest on a further run, with no atom moved. All the others leave it out. In our tests on six compounds, our DFT code and VASP differed by 0.01 eV per atom on average in the coupling's effect on the formation energy.", "The hull is built from a list of measured and predicted phases of these elements, in the same method. Most of those were relaxed by a learned potential and then loosely by DFT, which in a few left the potential's cell as it was.", "In our tests the cohesive energies of 22 transition metals missed by 0.4 eV per atom on average, and a compound carries its elements' errors in proportion.", "The states at the Fermi level are averaged over about 0.1 eV.", "A label such as Si1 counts that element's sites, in the structure's order.", "The formation energy is relative to bcc W, bcc Mo and diamond Si."], "structure": {"cell": {"a": 8.445, "b": 3.206, "c": 6.413, "beta": 112.31}, "sites": [["W", "2a", 0, 0, 0], ["Mo", "2c", 0, 0, 0.5], ["Si", "4i", 0.3349, 0, 0.1678], ["Si", "4i", 0.3351, 0, 0.6672]], "relaxed_in": "r²SCAN", "before_relaxation": {"source": "a calculated one from the Alexandria database", "space_group": "C2/m", "cell": {"a": 8.501, "b": 3.224, "c": 6.449, "beta": 112.28}, "sites": [["W", "2a", 0, 0, 0], ["Mo", "2c", 0, 0, 0.5], ["Si", "4i", 0.3348, 0, 0.1679], ["Si", "4i", 0.335, 0, 0.6671]]}}, "values": {"formation_energy_eV_per_atom": -0.392, "energy_above_hull_meV_per_atom": 1, "cohesive_energy_eV_per_atom": 5.77, "band_gap_eV": 0.0, "states_at_fermi_level_per_eV_per_atom": 0.07, "unenhanced_sommerfeld_coefficient_mJ_per_K2_per_mol_of_atoms": 0.16, "density_g_per_cm3": 8.11, "volume_Å3_per_atom": 13.39, "magnetic_order": "none", "formation_energy_with_spin_orbit_eV_per_atom": -0.379, "band_gap_with_spin_orbit_eV": 0.0, "states_at_fermi_level_with_spin_orbit_per_eV_per_atom": 0.07, "dimensions_of_bonding": 3, "is_polar": false, "nearest_neighbours_Å": {"Si–Si": 2.58, "Mo–Si": 2.61, "W–Si": 2.61}, "neighbours": {"W": "10 Si (8 at 2.61 and 2 at 2.62 Å), 2 Mo at 3.21 Å and 2 W at 3.21 Å", "Mo": "10 Si (8 at 2.61 and 2 at 2.62 Å), 2 W at 3.21 Å and 2 Mo at 3.21 Å", "Si1": "5 Si (1 at 2.58 and 4 at 2.63 Å), 2 Mo at 2.61 Å and 3 W (2 at 2.61 and 1 at 2.62 Å)", "Si2": "5 Si (1 at 2.58 and 4 at 2.63 Å), 3 Mo (2 at 2.61 and 1 at 2.62 Å) and 2 W at 2.61 Å"}, "lowest_mixture_of_other_formulas": [{"formula": "W2MoSi6", "space_group": "C2/m", "share_of_atoms": 0.6, "formation_energy_eV_per_atom": -0.366, "structure_is_from": "our own calculations"}, {"formula": "WMo3Si8", "space_group": "P4/mmm", "share_of_atoms": 0.4, "formation_energy_eV_per_atom": -0.432, "structure_is_from": "our own calculations"}], "energy_above_that_mixture_meV_per_atom": 1}, "notes_on_the_results": {"notes": ["Another structure of this formula, one from the Materials Project in space group P4/mmm, lies 1 meV per atom below the crystal, which counts as a tie, and has nearly the same volume.", "No lower state came from starting with parallel spins.", "Its electrons could fill whole bands, but these overlap the next by at least 1.10 eV."]}, "run_times": {"relaxation_and_ground_state": ["The learned potential PET-MAD, first guess at the structure, which DFT may not use (6 atoms): 17 s on 4 vCPUs (AMD EPYC).", "Our DFT code, r²SCAN single point, 5 runs (6 atoms): from 8 s (120 k-points, spin-polarised) to 17 s (1,152 k-points) on 4 vCPUs (AMD EPYC), summing to 58 s.", "Our DFT code, r²SCAN relaxation, 2 runs (6 atoms, 6 steps): 9 s (480 k-points) and 13 s (1,152 k-points) on 16 vCPUs (AMD EPYC).", "Our DFT code, r²SCAN single point with band energies (6 atoms, 576 k-points, bands at 766 k-points): 10 s on 16 vCPUs (AMD EPYC).", "Our DFT code, r²SCAN single point with density of states (6 atoms, 240 k-points, 1,920-point k-mesh for the density of states): 7 s on 16 vCPUs (AMD EPYC).", "Our DFT code, r²SCAN+SOC single point with density of states (6 atoms, 240 k-points, 1,920-point k-mesh for the density of states): 16 s on 16 vCPUs (AMD EPYC).", "Together these used 20 vCPU-minutes."]}}